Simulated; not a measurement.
{"formula": "SrGa2S4", "space_group": "Cccm", "property": "lattice thermal conductivity", "of": {"temperature_K": 300}, "method": {"name": "the phonons' Boltzmann equation with three-phonon, four-phonon and isotope scattering, and wave-like tunnelling between branches, on forces from r²SCAN", "program": "The DFT code, phono3py 4.13 and FourPhonon 1.3, with our own scripts for the force constants", "known_error": "In our test of r²SCAN near 300 K on 44 crystals that are bonded in three dimensions, it lay typically 13% above single crystals' measured values and 50% above polycrystals', and one in ten was off by a factor of 2."}, "notes": ["The crystal is taken as perfectly ordered, and any mixing of its elements on one kind of site, as in a solid solution, would usually lower the conductivity, and greatly if their masses differ widely.", "The conductivity is a mean over directions, for the perfect lattice as it is at 0 K, whether or not that survives to this temperature.", "The force constants were fitted to the forces in 100 randomly displaced supercells, with Born charges found by perturbation theory with r²SCAN.", "The strongest bonds set the cubic forces' share, which says little of a loosely held atom.", "The carriers' medians are weighted by the heat that each mode carries, and that of the free path needn't be the product of the other two. These medians follow whichever modes still carry the heat, so more scattering can raise them.", "The carriers' speed along a direction is only its part that way, and the figures that name no direction are of the mean.", "Branches are counted from the lowest at each wavevector.", "The phonons' mesh has 550 wavevectors, and a listed mode's share of the heat is that of all its equivalent wavevectors together. The modes nearest Γ also stand for the longer waves that the mesh misses, so their shares, and those of the lowest frequencies, depend on the mesh.", "Tunnelling between branches is in the conductivity, and is left out of the shares of the heat and of the medians.", "The grains' walls are taken to scatter every phonon. The values by axis within one grain have the bulk crystal's tunnelling.", "An element's sites are numbered in the order in which the structure lists them.", "Wavevectors q are in the reciprocal axes of the conventional cell.", "The remaining notes are on the crystal's structure and ground state.", "A real form can lie above another if it is made at high pressure or temperature. DFT can also misrank two forms, as r²SCAN puts rutile above anatase, and hcp Co above bcc.", "The gap in r²SCAN is typically 20 to 30% too narrow, by our tests."], "caution": "The crystal's structure or ground state is in some doubt; see the notes after the results.", "values": {"conductivity_W_per_m_K": 3.8, "conductivity_by_axis_W_per_m_K": {"a": 6.5, "b": 2.5, "c": 2.5}, "isotopically_pure_conductivity_W_per_m_K": 3.9, "conductivity_in_100_nm_grains_W_per_m_K": 2.6, "conductivity_by_axis_within_one_100_nm_grain_W_per_m_K": {"a": 4.6, "b": 1.7, "c": 1.6}, "frequency_below_which_heat_is_carried_in_100_nm_grains_cm-1": {"50%": 65, "90%": 170}, "percent_of_heat_by_the_lowest_three_branches_in_100_nm_grains": 47, "lattice_thermal_diffusivity_mm2_per_s": 2.4, "isochoric_heat_capacity_MJ_per_m3_K": 1.57, "heat_carriers": {"median_free_path_nm": 27, "median_speed_km_per_s": 2.5, "median_lifetime_ps": 11, "percent_of_heat_capacity_that_carries_half_the_heat": 1.5}, "heat_carriers_along_the_best_direction": {"median_speed_km_per_s": 2.4, "median_lifetime_ps": 7.7, "percent_of_heat_capacity_that_carries_half_the_heat": 1.4}, "heat_carriers_along_the_worst_direction": {"median_speed_km_per_s": 1.8, "median_lifetime_ps": 16, "percent_of_heat_capacity_that_carries_half_the_heat": 0.33}, "frequency_below_which_heat_is_carried_cm-1": {"50%": 51, "90%": 148}, "percent_of_heat_by_frequency_cm-1": {"0 to 20": 9, "20 to 40": 31, "40 to 60": 20, "60 to 80": 10, "80 to 100": 7, "100 to 120": 3, "120 to 140": 4, "140 to 160": 7, "160 to 180": 3, "180 to 200": 2, "over 200": 4}, "percent_of_heat_by_branch": {"1": 16, "2": 22, "3": 22, "4": 4, "5": 5, "6": 2, "7 to 42": 29}, "modes_that_carry_the_most_heat": [{"branch": 3, "at": "q = (1/11, 0, 0)", "equivalent_wavevectors": 2, "frequency_cm-1": 29, "speed_km_per_s": 5.6, "lifetime_ps": 100, "percent_of_heat": 5.6}, {"branch": 3, "at": "q = (1/11, 0, 1/5)", "equivalent_wavevectors": 4, "frequency_cm-1": 36, "speed_km_per_s": 4.5, "lifetime_ps": 36, "percent_of_heat": 2.9}, {"branch": 1, "at": "q = (1/11, 0, 0)", "equivalent_wavevectors": 2, "frequency_cm-1": 12, "speed_km_per_s": 2.4, "lifetime_ps": 220, "percent_of_heat": 2.2}, {"branch": 2, "at": "q = (0, 0, 1/5)", "equivalent_wavevectors": 2, "frequency_cm-1": 16, "speed_km_per_s": 2.4, "lifetime_ps": 140, "percent_of_heat": 2.1}, {"branch": 2, "at": "q = (1/11, 1/5, 0)", "equivalent_wavevectors": 4, "frequency_cm-1": 24, "speed_km_per_s": 2.8, "lifetime_ps": 66, "percent_of_heat": 2.0}, {"branch": 2, "at": "q = (1/11, 0, 1/5)", "equivalent_wavevectors": 4, "frequency_cm-1": 24, "speed_km_per_s": 2.9, "lifetime_ps": 57, "percent_of_heat": 1.8}, {"branch": 3, "at": "q = (1/11, 1/5, 1/5)", "equivalent_wavevectors": 8, "frequency_cm-1": 44, "speed_km_per_s": 4.1, "lifetime_ps": 14, "percent_of_heat": 1.7}, {"branch": 3, "at": "q = (0, 0, 1/5)", "equivalent_wavevectors": 2, "frequency_cm-1": 27, "speed_km_per_s": 4.1, "lifetime_ps": 40, "percent_of_heat": 1.7}], "heat_capacity_weighted_anharmonic_linewidth_percent_of_frequency": 2.2, "cubic_forces_at_classical_thermal_displacements_percent_of_harmonic": 17, "four_phonon_percent_of_heat_carrying_phonons_scattering": 7, "tunnelling_percent_of_conductivity": 4}, "structure": {"cell": {"a": 6.023, "b": 10.508, "c": 10.562}, "sites": [["Sr", "4a", 0, 0, 0.25], ["Ga", "8l", 0.0012, 0.2629, 0], ["S", "8k", 0.25, 0.25, 0.1636], ["S", "8l", 0.2318, 0.9133, 0]], "relaxed_in": "r²SCAN", "starting_structure": "a calculated one from the Materials Project"}, "ground_state": {"method": "r²SCAN", "program": "dft", "energy_above_hull_meV_per_atom": 14, "magnetic_order": "none"}, "notes_on_the_results": {"notes": ["The conductivity would be 7% higher without four-phonon scattering, and unchanged in the relaxation-time approximation.", "Our own correction for the longest sound waves, which phono3py's mesh samples poorly, gives 11% of the conductivity.", "Tunnelling isn't calculated again for the mean values without four-phonon scattering, with one isotope of each element and in grains, but is held at 0.16 W/(m K).", "By the fitted force constants, the lowest optical mode at Γ is 61 cm⁻¹, moving the atoms mostly along a, with 92% of its kinetic energy on Sr; and the lowest mode of the waves that double the cell, at q = (0, 0, 1/2), is 36 cm⁻¹, moving the atoms mostly along b, with 39% of its kinetic energy on Ga, 37% on S (19% on S2 and 18% on S1) and 24% on Sr. Under 40 cm⁻¹ the fit can be off by tens of cm⁻¹, and can hide a weak instability.", "A separate calculation of its harmonic spectrum, by frozen waves, found no imaginary mode at its own wavevectors.", "The remaining notes are on the crystal's structure and ground state.", "The crystal lies 14 meV per atom above another structure of this formula, one from the Materials Project in space group Fddd."]}, "run_times": {"this_property": ["Drawing of randomly displaced supercells: 2 s on 4 vCPUs (AMD EPYC).", "r²SCAN single point, 104 runs: from 10 s (42 atoms, 2×2×2 k-mesh) to 31 s (70 atoms, 12 k-points) on 16 vCPUs (AMD EPYC), summing to 28 min.", "r²SCAN DFPT permittivity and Born charges with their ground state (14 atoms, 32 k-points, further k-points of its own for the field's response): 16 s on 16 vCPUs (AMD EPYC).", "phono3py and FourPhonon, phonon Boltzmann transport with three-phonon scattering and randomly sampled four-phonon processes, after a fit of force constants to given forces (14 atoms, 550 three-phonon q-points): 4.1 min on 16 vCPUs (AMD EPYC).", "Together these used 8.6 vCPU-hours."]}}